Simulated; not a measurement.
{"formula": "Fe2Pd7Cu2", "space_group": "C2/m", "property": "relaxed structure and formation energy", "method": {"name": "r²SCAN", "program": "dft", "known_error": "On magnetic metals in our tests, it missed measured formation enthalpies by 0.08 eV per atom and volumes by 2% on average. Its competing phases and elements may have used any of our builds. Put on one zero, their energies agreed within 0.13 meV per atom in nine of ten, but about one magnetic run in fifty ended in another state."}, "notes": ["A learned potential took the relaxation's first steps, and DFT finished it. No distortion of lower symmetry was looked for, except any that an order of spins or orbitals brings, so the crystal may be unstable against one.", "The hull is built from a list of measured and predicted phases of these elements, in the same method. Most of those were relaxed by a learned potential and then loosely by DFT, which in a few left the potential's cell as it was.", "In our tests the cohesive energies of 22 transition metals missed by 0.4 eV per atom on average, and a compound carries its elements' errors in proportion.", "The states at the Fermi level are averaged over about 0.1 eV.", "A label such as Pd1 counts that element's sites, in the structure's order.", "The formation energy is relative to ferromagnetic bcc Fe, fcc Pd (ferromagnetic in r²SCAN, unlike the real metal; the moments lower that metal by about 10 meV per Pd atom) and fcc Cu.", "Our list of phases has no other structure of this formula, so none was compared.", "r²SCAN puts the magnetic metals Cr, Fe and Co too low in energy beside many of their compounds, so one that has been made can seem unstable, most of all where that element is among its competing phases. In our tests, the formation energies of CoSb, Co₂P, Zr₂Co, HfCo₂, FeGe, FeSi and Cr₃Si lay about 0.1 to 0.2 eV per atom above measured ones, but those of Pt's alloys with Cr or Fe (CrPt₃, FePt, FePt₃ and Fe₃Pt) lay about as far below.", "r²SCAN can give a metal moments that are too large, or that the real one lacks, and can choose the wrong order."], "structure": {"cell": {"a": 6.516, "b": 7.501, "c": 6.532, "beta": 102.59}, "sites": [["Fe", "4g", 0, 0.3073, 0], ["Pd", "2c", 0, 0, 0.5], ["Pd", "4i", 0.1648, 0, 0.917], ["Pd", "8j", 0.2251, 0.308, 0.6972], ["Cu", "4i", 0.3995, 0, 0.6493]], "relaxed_in": "r²SCAN", "before_relaxation": {"source": "a calculated one from the Alexandria database", "space_group": "C2/m", "cell": {"a": 6.634, "b": 7.467, "c": 6.631, "beta": 102.6}, "sites": [["Fe", "4g", 0, 0.319, 0], ["Pd", "2c", 0, 0, 0.5], ["Pd", "4i", 0.1586, 0, 0.9135], ["Pd", "8j", 0.2299, 0.3097, 0.6999], ["Cu", "4i", 0.3999, 0, 0.6488]]}}, "values": {"formation_energy_eV_per_atom": -0.07, "energy_above_hull_meV_per_atom": 92, "cohesive_energy_eV_per_atom": 4.24, "band_gap_eV": 0.0, "states_at_fermi_level_per_eV_per_atom": 0.57, "unenhanced_sommerfeld_coefficient_mJ_per_K2_per_mol_of_atoms": 1.34, "density_g_per_cm3": 10.49, "volume_Å3_per_atom": 14.16, "magnetic_order": "ferromagnetic", "kind_of_order_is_decided_in_this_method": true, "net_moment_μB_per_formula_unit": 8.43, "dimensions_of_bonding": 3, "is_polar": false, "nearest_neighbours_Å": {"Fe–Pd": 2.51, "Pd–Cu": 2.53}, "neighbours": {"Fe": "8 Pd at 2.51 to 2.71 Å, 2 Cu at 2.67 Å and 1 Fe at 2.89 Å", "Pd1": "2 Cu at 2.57 Å and 10 Pd (2 at 2.70, 4 at 2.82 and 4 at 2.89 Å) [icosahedron]", "Pd2": "1 Cu at 2.56 Å, 4 Fe (2 at 2.58 and 2 at 2.65 Å) and 6 Pd at 2.61 to 2.85 Å", "Pd3": "2 Fe at 2.51 and 2.71 Å, 3 Cu (1 at 2.53, 1 at 2.62 and 1 at 2.66 Å) and 6 Pd at 2.79 to 2.89 Å", "Cu": "8 Pd at 2.53 to 2.66 Å, 1 Cu at 2.58 Å and 2 Fe at 2.67 Å"}, "lowest_mixture_of_other_formulas": [{"formula": "FePd4Cu", "space_group": "Cmmm", "share_of_atoms": 0.545, "formation_energy_eV_per_atom": -0.16, "structure_is_by_analogy": true}, {"formula": "FePd3Cu", "space_group": "Cmcm", "share_of_atoms": 0.455, "formation_energy_eV_per_atom": -0.164, "structure_is_by_analogy": true}], "energy_above_that_mixture_meV_per_atom": 92}, "run_times": {"relaxation_and_ground_state": ["The learned potential PET-OMat, first guess at the structure, which DFT may not use (11 atoms): 9 s on 4 vCPUs (AMD EPYC).", "r²SCAN single point, 2 runs (11 atoms): 32 s (288 k-points, light settings) and 34 s (63 k-points, spin-polarised) on 4 vCPUs (Intel Xeon).", "r²SCAN single point, 20 runs (spin-polarised): from 18 s (22 atoms, 144 k-points, light settings) to 4.8 min (44 atoms, 162 k-points) on 16 vCPUs, summing to 22 min.", "r²SCAN relaxation, 2 runs (spin-polarised): 80 s (11 atoms, 256 k-points, 9 steps) and 1.8 min (22 atoms, 288 k-points, 5 steps) on 16 vCPUs (Intel Xeon).", "r²SCAN single point with band energies (11 atoms, 648 k-points, bands at 399 k-points, spin-polarised): 2.0 min on 16 vCPUs (Intel Xeon).", "Together these used 7.4 vCPU-hours."]}}